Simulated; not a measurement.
{"formula": "CrNi5Sb", "space_group": "P4/mmm", "property": "plasma frequency and Fermi velocity", "method": {"name": "r²SCAN", "program": "The DFT code and BoltzTraP2 26.3.1", "known_error": "In our tests on 28 metals, its plasma frequencies missed the measured ones by 13% in the median and were mostly too high, most of all in the magnets Fe and FeSn, at 1.7 and 2.6 times the measured."}, "notes": ["BoltzTraP2 interpolated the bands from 1365 irreducible k-points. The sums over the Fermi surface are at 300 K, without spin–orbit coupling. The plasma frequency is Drude's, unscreened. All electrons are taken to have one mean free path λ, which isn't calculated. Correlations that make electrons heavier are left out.", "These are the figures of the magnetic order that is given, and can change much with that order.", "The remaining notes are on the crystal's structure and ground state.", "r²SCAN puts the magnetic metals Cr, Fe and Co too low in energy beside many of their compounds, so one that has been made can seem unstable, most of all where that element is among its competing phases.", "r²SCAN can give a metal moments that are too large, or that the real one lacks, and can choose the wrong order."], "values": {"plasma_frequency_eV": 3.24, "rms_fermi_velocity_1e5_m_per_s": 3.22, "resistivity_times_mean_free_path_1e-16_ohm_m2": 17.5, "lowest_plasma_frequency_eV": 2.93, "highest_plasma_frequency_eV": 3.38, "resistivity_times_mean_free_path_along_best_axis_1e-16_ohm_m2": 16.2, "resistivity_times_mean_free_path_along_worst_axis_1e-16_ohm_m2": 20.8, "spin_polarisation_of_current_percent": 63}, "structure": {"cell": {"a": 3.538, "c": 7.213}, "sites": [["Cr", "1a", 0, 0, 0], ["Ni", "1c", 0.5, 0.5, 0], ["Ni", "4i", 0, 0.5, 0.2431], ["Sb", "1d", 0.5, 0.5, 0.5]], "relaxed_in": "r²SCAN", "starting_structure": "a guess, made by putting other elements into a known structure and scaling its cell"}, "ground_state": {"method": "r²SCAN", "program": "dft", "energy_above_hull_meV_per_atom": 89, "magnetic_order": "ferromagnetic"}, "notes_on_the_results": {"notes": ["The plasma frequency is 3.38 eV in the ab plane and 2.93 along c, with a root mean square of 3.24.", "The resistivity times λ is 16.2 × 10⁻¹⁶ Ω m² in the ab plane and 20.8 along c, with a harmonic mean of 17.5.", "The mean plasma frequency is 2.93 eV for the majority spin and 1.39 eV for the minority spin, which add in squares. In these sums the two spins have 0.42 and 0.08 states per eV and atom, with root-mean-square velocities of 3.17 and 3.46 × 10⁵ m/s. With one relaxation time, the current's spin polarisation is 63%, in favour of the majority spin."]}, "run_times": {"this_property": ["r²SCAN single point with band energies, 9 runs (7 atoms, 980 k-points, spin-polarised): from 11 s (bands at 90 k-points) to 48 s (bands at 455 k-points) on 16 vCPUs, summing to 3.6 min.", "BoltzTraP2, band interpolation and Boltzmann transport, 4 runs (7 atoms): from 6 s (14 bands, 90 irreducible k-points) to 19 s (15 bands, 1,365 irreducible k-points) on 4 vCPUs (AMD EPYC), summing to 41 s.", "Together these used 61 vCPU-minutes."]}}